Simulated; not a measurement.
{"formula": "WCo7", "space_group": "P-6m2", "property": "core-level shift in X-ray photoemission", "of": {"line": "Co 2p", "reference": "CoTe₂, in space group 164"}, "method": {"name": "r²SCAN without spin–orbit coupling, with a core electron lifted to the Fermi level on one atom in a supercell of 48 atoms, and the valence electrons relaxed (ΔSCF). Our own script subtracts the reference crystal's result", "program": "VASP 6.6.1", "known_error": "Our only tests on magnets were ten lines of Fe, Co, Ni, NiO, Co₃Sn₂S₂, CuBi₂O₄ and VN (to which r²SCAN gives moments), of which divalent Cu's lay 1.5 eV below the measured one, and the others from 0.7 below to 0.4 above, while in ionic oxides without moments most lines were about 1 eV too high."}, "notes": ["The sites of Co are numbered as the structure lists them, and a value without a site is the mean over its atoms.", "A positive shift is a higher binding energy than the reference's. The initial-state part is from the level's depth in the ground state, and the screening part is positive where the hole is screened less well than in the reference. Satellites, vibrations and surfaces are left out.", "The level's depth is from the crystal's own cell, and the screening part from two runs of the supercell with the same settings, with the hole and without. There the hole's atom is a species of its own, and the others may have softer PAW files.", "The reference was calculated at its structure as relaxed in r²SCAN+rVV10.", "The remaining notes are on the crystal's structure and ground state.", "r²SCAN puts the magnetic metals Cr, Fe and Co too low in energy beside many of their compounds, so one that has been made can seem unstable, most of all where that element is among its competing phases.", "r²SCAN can give a metal moments that are too large, or that the real one lacks, and can choose the wrong order."], "values": {"binding_energy_from_the_fermi_level_eV": 778.29, "binding_energy_shift_eV": 0.23, "initial_state_part_eV": 0.72, "screening_part_eV": -0.49, "binding_energy_from_the_fermi_level_by_site_eV": {"Co1": 778.42, "Co2": 778.28, "Co3": 778.26}, "binding_energy_shift_by_site_eV": {"Co1": 0.36, "Co2": 0.22, "Co3": 0.2}, "initial_state_part_by_site_eV": {"Co1": 0.94, "Co2": 0.72, "Co3": 0.65}, "screening_part_by_site_eV": {"Co1": -0.58, "Co2": -0.5, "Co3": -0.45}, "counted_from": "the Fermi level", "reference_counted_from": "the Fermi level"}, "structure": {"cell": {"a": 5.03, "c": 4.048}, "sites": [["W", "1a", 0, 0, 0], ["Co", "1d", "1/3", "2/3", 0.5], ["Co", "3j", 0.4991, 0.5009, 0], ["Co", "3k", 0.8277, 0.1723, 0.5]], "relaxed_in": "r²SCAN", "starting_structure": "an ordered model of a disordered alloy, made by putting other elements into a structure from the Materials Project or the Crystallography Open Database and relaxing it with the learned potential PET-OMat"}, "ground_state": {"method": "r²SCAN", "program": "our DFT code", "energy_above_hull_meV_per_atom": 161, "magnetic_order": "ferromagnetic"}, "notes_on_the_results": {"notes": ["The spins were started in the crystal's ferromagnetic order. The reference, CoTe₂, is calculated with no moments allowed, so any shift includes what the moments themselves do. The calculated moment on Co, if it is real, would split the line into a multiplet. That is left out, since the level is averaged over both spins, so a spectrum's tallest peak may lie elsewhere. The hole changes its atom's valence moment from 2.0 to 0.8 μB at Co1, from 1.4 to 0.3 μB at Co2 and from 1.3 to 0.3 μB at Co3. A real line then has satellites, and this is the energy of its best screened part."]}, "run_times": {"this_property": ["VASP, r²SCAN ground state with its core levels, 2 runs: 1.9 min (3 atoms, 3,600 k-points) and 4.5 min (8 atoms, 1,200 k-points, spin-polarised) on 16 vCPUs.", "VASP, r²SCAN ΔSCF core-level binding energy from a ground state and a core-hole run, 4 runs: from 18 min (54 atoms, 25 k-points) to 75 min (48 atoms, 4×4×4 k-mesh, spin-polarised) on 16 vCPUs, summing to 3.4 h.", "Together these used 55 vCPU-hours.", "Its runs, timed or not, include those on its reference."]}}